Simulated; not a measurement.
{"formula": "Er2(C2O4)(HPO3)2·4H2O", "space_group": "P-1", "property": "refractive index and optical absorption", "method": {"name": "r²SCAN by independent particles, moved to HSE06's gap, without excitons, local fields, phonons or spin–orbit coupling", "program": "our DFT code"}, "notes": ["Local fields, which are strong in a molecule or a molecular ion, would lower the index most along its bonds, and can halve the birefringence, though they hardly changed a carbonate's. The 4f electrons of Er are held in the core, so every transition from or to them is missing, and the real crystal can absorb light below these onsets.", "The remaining notes are on the crystal's structure and ground state.", "Er is calculated as trivalent, with its 4f electrons held in the core, so their moment and levels are left out. Its PAW file is pslibrary's, regenerated with an added f projector that was set by agreement with VASP.", "The gap in r²SCAN is usually too narrow, but the 4f levels that are left out, above all Pr's and Tb's, can really lie inside a wide gap, and make the real one narrower still."], "values": {"refractive_index_at_long_wavelengths": 1.6, "electronic_permittivity": 2.56, "refractive_index_at_589_nm": 1.61, "refractive_index_at_589_nm_by_polarisation": {"at 46° from b": 1.56, "at 44° from b": 1.62, "at 34° from c": 1.67}, "birefringence_at_long_wavelengths": 0.104, "birefringence_at_589_nm": 0.111, "abbe_number": 64, "onset_of_direct_absorption_at_1_per_μm_eV": 5.7, "onset_above_band_gap_eV": 0.08, "onset_of_direct_absorption_at_10_per_μm_eV": 6.43, "direct_absorption_at_589_nm_per_μm": 0, "efficiency_of_an_ideal_solar_cell_0.5_μm_thick_by_direct_absorption_percent": 0.0}, "structure": {"cell": {"a": 6.395, "b": 6.801, "c": 7.5, "alpha": 110.76, "beta": 94.67, "gamma": 91}, "sites": [["Er", "2i", 0.1228, 0.2211, 0.4338], ["H", "2i", 0.1655, 0.5162, 0.8169], ["H", "2i", 0.275, 0.3202, 0.8519], ["H", "2i", 0.391, 0.7094, 0.2957], ["H", "2i", 0.5465, 0.152, 0.9314], ["H", "2i", 0.5435, 0.7628, 0.8722], ["C", "2i", 0.0646, 0.9074, 0.0011], ["P", "2i", 0.3327, 0.747, 0.4794], ["O", "2i", 0.0597, 0.7553, 0.8448], ["O", "2i", 0.1642, 0.9227, 0.1559], ["O", "2i", 0.1796, 0.5671, 0.4702], ["O", "2i", 0.1987, 0.9428, 0.5371], ["O", "2i", 0.2002, 0.3688, 0.7567], ["O", "2i", 0.4229, 0.212, 0.9926], ["O", "2i", 0.4672, 0.2289, 0.3897]], "relaxed_in": "r²SCAN", "starting_structure": "a measured one from the Crystallography Open Database"}, "ground_state": {"method": "r²SCAN", "program": "our DFT code", "energy_above_hull_meV_per_atom": 114, "magnetic_order_without_4f_moments": "none"}, "notes_on_the_results": {"notes": ["Every transition is moved up by 1.33 eV, which makes the least direct gap 5.67 eV, as in HSE06. The band gap in HSE06 is 5.62 eV, and without phonons nothing is absorbed between the two.", "The transition across r²SCAN's least direct gap, at Γ, is weak: its Kane energy 2|p|²/m is 0.01 eV, as a mean over polarisations. The first transition at that point whose mean Kane energy is 1 eV or more lies 1.34 eV higher.", "Some polarisation reaches 1 per μm at 5.68 eV, and at 6.68 eV all of them do, a spread of 1.00 eV. The first polarisation lies at 53° from c and the last at 24° from a, 83° apart. In between, the strongest absorption falls back to 0.46 per μm, at 5.87 eV.", "Up to 13 eV, the mean ε₂, smoothed, has peaks of 0.55 at 6.5 eV, 0.74 at 7.2 eV, 2.5 at 9.7 eV and 3.0 at 10.4 eV.", "The onsets share the error of HSE06's gap. In our tests on crystals other than halides to which it gave 4 to 6 eV, HSE06 missed 14 measured band gaps by 0.4 eV on average, nearly always too narrow, and 28 edges of absorption by as much, either way."], "on_the_method": {"known_error": "We have no test with 4f electrons held in the core, and in our tests on 54 other crystals with direct gaps over 1.2 eV, it missed the refractive index measured below the gap by 3% on average."}}, "run_times": {"this_property": ["Our DFT code, HSE06 single point with band energies (30 atoms, 18 k-points, bands at 6 k-points): 2.4 min on 16 vCPUs (AMD EPYC).", "Our DFT code, r²SCAN single point with independent-particle optics, 2 runs (30 atoms, 60 k-points): 17 s (1 k-point for the optics, 56 empty bands) and 2.3 min (84 empty bands) on 16 vCPUs (AMD EPYC).", "Together these used 79 vCPU-minutes."]}}